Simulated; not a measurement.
{"formula": "Mg2Cd3Se5", "space_group": "I-4m2", "property": "self-trapping of a carrier as a small polaron", "of": {"carrier": "hole"}, "method": {"name": "r²SCAN+rVV10 supercell at one k-point, searched from several distortions in PBEsol, with the carrier's self-interaction avoided by taking its energy from an orbital of the distorted, neutral cell and its forces from a run with a twentieth of it, and corrected for the cell's size", "program": "VASP 6.6.1, with our DFT code for the permittivities, and pydefect 0.10.1 for the correction", "known_error": "In 34 cases in oxides and halides, of which only three were free holes, it agreed with measurement on whether a carrier traps itself."}, "notes": ["Only a few of the crystal's bonds and sites were distorted, so a trap elsewhere isn't ruled out.", "The remaining notes are on the crystal's structure and ground state.", "The gap in r²SCAN+rVV10 is typically 20 to 30% too narrow, by our tests."], "caution": "Some of these results are doubtful; see the notes after them.", "values": {"trapping_energy_eV": 0.0}, "structure": {"cell": {"a": 4.272, "c": 30.034}, "sites": [["Mg", "4e", 0, 0, 0.4008], ["Cd", "2a", 0, 0, 0], ["Cd", "4e", 0, 0, 0.1984], ["Se", "2c", 0, 0.5, 0.25], ["Se", "4f", 0, 0.5, 0.0518], ["Se", "4f", 0, 0.5, 0.6466]], "relaxed_in": "r²SCAN+rVV10", "starting_structure": "a calculated one, made by putting other elements into a structure from the Materials Project or the Crystallography Open Database and relaxing it with the learned potential PET-OMat"}, "ground_state": {"method": "r²SCAN+rVV10", "program": "our DFT code", "energy_above_hull_meV_per_atom": 12, "magnetic_order": "none"}, "notes_on_the_results": {"notes": ["The supercell has 50 atoms, and its images lie 9.6 Å apart. In that cell, at one mean-value k-point, away from Γ, VASP relaxed five starting distortions with PBEsol, and then with r²SCAN+rVV10 the two lowest that stayed localised and the likeliest that didn't. In r²SCAN+rVV10, at that k-point, the undistorted cell's highest filled orbital is 83% on Se and 16% on Cd, counting only what lies within spheres about the atoms.", "No self-trapped hole was found. Held on a pair of Se that were 4.27 Å apart, it costs 0.26 eV more than a free hole at the valence-band top, and is on the verge of spreading out. So the trapping energy is given as 0. A large polaron, wider than the cell, isn't ruled out.", "A starting distortion around a single atom was calculated for Se, and for no other element. The valence-band top is mixed with Cd's 4d levels, which r²SCAN+rVV10 puts too high. That favours a free hole, so a hole that would trap itself may have been missed."]}, "run_times": {"this_property": ["Our DFT code, r²SCAN single point, 2 runs (10 atoms): 13 s (49 k-points) and 19 s (144 k-points) on 4 vCPUs (AMD EPYC).", "Our DFT code, r²SCAN single point with band energies, 2 runs (10 atoms, 49 k-points): 12 s (bands at 3 k-points) and 20 s (bands at 33 k-points) on 4 vCPUs (AMD EPYC).", "Our DFT code, r²SCAN DFPT Γ-point phonons, permittivity and Born charges with their ground state (10 atoms, 81 k-points, further k-points of its own for the field's response): 3.2 min on 4 vCPUs (Intel Xeon 6975P-C).", "pydefect, finite-size charge corrections, 8 runs: 2 to 4 s each on 4 vCPUs (AMD EPYC), summing to 25 s."]}}